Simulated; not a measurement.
{"formula": "Sr2Ni4InSb3", "space_group": "P-4m2", "property": "optical response and colour of a metal", "method": {"name": "r²SCAN", "program": "dft", "known_error": "In our tests on 21 metals, its reflectance near 633 nm missed the measured one by 4 percentage points in the median, but by 19 to 28 in copper, TiN and AuAl₂, and in an earlier test by 38 in VN."}, "notes": ["The spectrum is that of independent particles, without local fields or spin–orbit coupling. The free electrons' damping isn't calculated, but taken as 0.1 eV. The transitions between bands are smeared by 0.1 eV, and their lifetimes, which would smooth peaks and dips, are left out.", "A reflectance is a flat surface's at normal incidence, and the colour is that of its mirror reflection in daylight. They and ε are means over polarisations. The film is free-standing and has that mean ε, and the sunlight is AM1.5G. The sphere is far smaller than the wavelength, and a value for a range is a mean over photon energy. The dip is the lowest clear local minimum from 390 to 750 nm, and its place is only rough.", "The lowest plasmon is taken as the first energy at which ε₁ rises through zero with an ε₂ under 2, or under 5 if that zero is sharp. The strongest peak of energy loss can lie far higher. Over 8 eV ε₁ often grazes zero, so the plasmon can be many eV wide, and another zero could have counted. Its energy hasn't been tested against measurement."], "values": {"unscreened_plasma_energy_of_free_electrons_eV": 4.27, "least_unscreened_plasma_energy_over_polarisations_eV": 3.65, "polarisation_of_plasmon_and_onset": "across c", "lowest_plasmon_eV": 13.87, "interband_onset_eV": null, "reflectance_percent": {"450 nm": 29, "550 nm": 43, "633 nm": 52, "650 nm": 52}, "permittivity_at_633_nm": {"ε1": -3.3, "ε2": 11}, "dip_in_reflectance": {"wavelength_nm": 440, "reflectance_percent": 28}, "interband_ε2": {"0.5 eV": 45, "0.75 eV": 27, "1 eV": 22, "1.25 eV": 15, "1.5 eV": 14, "2 eV": 10, "3 eV": 6.6, "5 eV": 6.6}, "plasmonic_quality_−ε1/ε2_at_633_nm": 0.29, "colour_CIELAB": {"L*": 72, "a*": 3, "b*": 18, "C*": 18}, "sunlight_absorbed_by_an_opaque_piece_percent": 45, "daylight_through_a_10_nm_film_percent": 45, "width_of_hyperbolic_range_eV": 0.0, "absorption_of_a_small_sphere_in_water_um2_per_um3": {"400 to 700 nm": 25, "700 to 1350 nm": 8.3}, "mean_interband_ε2_from_800_to_2500_nm": 23}, "structure": {"cell": {"a": 4.447, "c": 10.356}, "sites": [["Sr", "2g", 0, 0.5, 0.2408], ["Ni", "1a", 0, 0, 0], ["Ni", "1b", 0.5, 0.5, 0], ["Ni", "2g", 0, 0.5, 0.6292], ["In", "1c", 0.5, 0.5, 0.5], ["Sb", "1d", 0, 0, 0.5], ["Sb", "2g", 0, 0.5, 0.8759]], "relaxed_in": "r²SCAN", "starting_structure": "a calculated one from the Alexandria database"}, "ground_state": {"method": "r²SCAN", "program": "dft", "energy_above_hull_meV_per_atom": 37, "magnetic_order": "none"}, "notes_on_the_results": {"notes": ["The free electrons' plasma energy is 4.27 eV (4.6 across c and 3.7 along c). The plasmon is given for light polarised across c, where the crystal conducts best. That polarisation's ε₁ first rises through zero at 2.63 eV, but with an ε₂ of 7.6 that is too damped to count as a plasmon. The lowest zero that is sharp, or has little loss, is the plasmon at 13.87 eV.", "Up to 8 eV, the mean ε₂ of the transitions between bands has local peaks of 9.7 at 3.8 eV and 8.5 at 6.2 eV. For light polarised across c, the ε₂ of the transitions between bands is already over 1 at 0.3 eV, the lowest energy that is looked at, so no onset is given. A clear window, in which it stays under 1 just above the plasmon, is looked for only where the plasmon lies under 5 eV.", "Between 0.5 and 5 eV, a small sphere of it in water absorbs with its most prominent peak at 2.28 eV, where its cross-section for each volume is 31 μm² per μm³ and ε is −1.5 + 5.2i for the polarisation that absorbs most. By 5 eV that cross-section has risen further, to 63. The sphere's plasmon needs ε₁ near −3.5 and a small ε₂.", "From 2.47 eV to 2.63 eV, ε₁ is negative for one polarisation and positive for another, and that is the widest of several such stretches. But to count as hyperbolic it has to be larger in size than ε₂ in both, and no such range is 0.05 eV wide. Within that stretch it comes nearest at 2.52 eV, where ε is −0.83 + 8.7i across c and 0.51 + 3.9i along c."]}, "run_times": {"this_property": ["r²SCAN single point with independent-particle optics (10 atoms, 294 k-points, 147-point k-mesh for the optics, 167 bands, k·p interpolation between the k-points): 1.9 min on 4 vCPUs (AMD EPYC)."]}}